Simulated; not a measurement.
{"series": "on several surfaces: Ga(NMe₂)₃ monomer binds at X–H and loses NMe₂ as HNMe₂", "what_changes": "the surface", "about": "These values are gathered from the members' own records, and the series may have further members that aren't given here. A pair of members is compared in the methods that have both. The methods disagree on it if two put it in opposite orders, each by more than any stated margin, and it's otherwise too close to tell if one is within that margin. Signs are counted likewise. A percentage is null where the mean size is within the margin. Agreement between methods doesn't show that they're right.", "quantities": [{"quantity": "the barrier from the lowest earlier minimum on the surface to the saddle, in eV", "methods_and_checks": [{"for": ["Si(100)-(2×1), with one H on each dimer atom"], "about": "Plane-wave PAW DFT on slabs in VASP 6.6.1, with no zero-point terms. A learned potential proposed the structures, r²SCAN+rVV10 converged them, and any other method is a single point on those. This sort of step hasn't been checked against measurements. Where 17 of our saddles' energies from the gas were set against experiments, mostly for small molecules on silicon and metals, r²SCAN+rVV10 was off by 0.38 eV on average (70% of their mean size), and too low in 16. On the same structures the error was 0.30 eV (55%) in rev-vdW-DF2, 0.28 eV (51%) in RPBE. These checks, and any counts of repeated searches, are from calculations in our DFT code, another code. On our DFT code's structures for 81 cases, VASP's barriers and energies differed from that code's by a mean 0.016 eV in r²SCAN+rVV10 (1.4% of their mean size), by 0.009 eV or less in HSE06-D3(BJ) and RPBE (under 1%), and by 0.031 eV in rev-vdW-DF2 (3%). In the 38 quickest of 64 cases that were repeated whole, r²SCAN+rVV10's values differed by a median 0.013 eV (1%). But three of those searches ended with another path or site, and had values up to fourfold, or 1.5 eV, apart. RPBE has no dispersion term, so can put a state that dispersion binds, as it does a large adsorbed molecule, far too high. The methods' agreement is therefore also counted without it. A value “on a cluster” is a hybrid's on the slab, corrected to the named method on a cluster that is cut from it, and so isn't independent of that hybrid's."}, {"for": ["amorphous InGaZnO₄ with 6.9 OH per nm²", "hydroxylated α-Al₂O₃(0001), with 15.3 bridging OH per nm²"], "about": "Plane-wave PAW DFT on slabs in VASP 6.6.1, with no zero-point terms. A learned potential proposed the structures, r²SCAN+rVV10 converged them, and any other method is a single point on those. This sort of step missed our check against measurements. Against 4 measured apparent activation energies, of silanes with silica's OH and of water with Al–CH₃, with zero-point terms added, r²SCAN+rVV10 was off by 0.27 eV on average (31% of their mean size), and too low in 2. On the same structures the error was 0.26 eV (30%) in HSE06-D3(BJ), 0.28 eV (33%) in rev-vdW-DF2, 0.48 eV (56%) in RPBE. Of 5 differences over 0.3 eV between those cases, r²SCAN+rVV10 had the right sign in 3, and was off by 0.45 eV (55%) on average. One reference was measured in supercritical CO₂, and one is our slope through two measured rates. No barrier of a metal precursor, or on a nitride, was checked. As a rough test of energies, one molecule's ligand exchanges in r²SCAN+rVV10 released this share of a whole cycle's measured heat, which includes the film's condensation: 72% for Al₂O₃. These checks, and any counts of repeated searches, are from calculations in our DFT code, another code. On our DFT code's structures for 81 cases, VASP's barriers and energies differed from that code's by a mean 0.016 eV in r²SCAN+rVV10 (1.4% of their mean size), by 0.009 eV or less in HSE06-D3(BJ) and RPBE (under 1%), and by 0.031 eV in rev-vdW-DF2 (3%). In the 38 quickest of 64 cases that were repeated whole, r²SCAN+rVV10's values differed by a median 0.013 eV (1%). But three of those searches ended with another path or site, and had values up to fourfold, or 1.5 eV, apart. RPBE has no dispersion term, so can put a state that dispersion binds, as it does a large adsorbed molecule, far too high. The methods' agreement is therefore also counted without it."}, {"for": ["α-cristobalite SiO₂(101) with 4.9 single silanols per nm²", "β-Si₃N₄(0001) with 6.0 NH₂ and 6.0 NH per nm²"], "about": "Plane-wave PAW DFT on slabs in VASP 6.6.1, with no zero-point terms. A learned potential proposed the structures, r²SCAN+rVV10 converged them, and any other method is a single point on those. This sort of step missed our check against measurements. Against 4 measured apparent activation energies, of silanes with silica's OH and of water with Al–CH₃, with zero-point terms added, r²SCAN+rVV10 was off by 0.27 eV on average (31% of their mean size), and too low in 2. On the same structures the error was 0.26 eV (30%) in HSE06-D3(BJ), 0.28 eV (33%) in rev-vdW-DF2, 0.48 eV (56%) in RPBE. Of 5 differences over 0.3 eV between those cases, r²SCAN+rVV10 had the right sign in 3, and was off by 0.45 eV (55%) on average. One reference was measured in supercritical CO₂, and one is our slope through two measured rates. No barrier of a metal precursor, or on a nitride, was checked. As a rough test of energies, one molecule's ligand exchanges in r²SCAN+rVV10 released this share of a whole cycle's measured heat, which includes the film's condensation: 72% for Al₂O₃. These checks, and any counts of repeated searches, are from calculations in our DFT code, another code. On our DFT code's structures for 81 cases, VASP's barriers and energies differed from that code's by a mean 0.016 eV in r²SCAN+rVV10 (1.4% of their mean size), by 0.009 eV or less in HSE06-D3(BJ) and RPBE (under 1%), and by 0.031 eV in rev-vdW-DF2 (3%). In the 38 quickest of 64 cases that were repeated whole, r²SCAN+rVV10's values differed by a median 0.013 eV (1%). But three of those searches ended with another path or site, and had values up to fourfold, or 1.5 eV, apart. RPBE has no dispersion term, so can put a state that dispersion binds, as it does a large adsorbed molecule, far too high. The methods' agreement is therefore also counted without it. A value “on a cluster” is a hybrid's on the slab, corrected to the named method on a cluster that is cut from it, and so isn't independent of that hybrid's."}], "members": [{"member": "Si(100)-(2×1), with one H on each dimer atom", "r²SCAN+rVV10": 0.67, "HSE06-D3(BJ)": 0.63, "rev-vdW-DF2": 0.6, "RPBE": 0.53, "ωB97M-V on a cluster": 0.86}, {"member": "amorphous InGaZnO₄ with 6.9 OH per nm²", "note": "No path was found."}, {"member": "hydroxylated α-Al₂O₃(0001), with 15.3 bridging OH per nm²", "note": "Its own record lists a doubt.", "r²SCAN+rVV10": 0.56, "HSE06-D3(BJ)": 0.66, "rev-vdW-DF2": 0.6, "RPBE": 0.64}, {"member": "α-cristobalite SiO₂(101) with 4.9 single silanols per nm²", "note": "A path with no barrier was found."}, {"member": "β-Si₃N₄(0001) with 6.0 NH₂ and 6.0 NH per nm²", "r²SCAN+rVV10": 0.6, "HSE06-D3(BJ)": 0.6, "rev-vdW-DF2": 0.54, "RPBE": 0.61, "ωB97M-V on a cluster": 0.75}], "agreement": {"margin": 0.03, "all methods but RPBE and ωB97M-V on a cluster": {"on_each_member's_sign": {"agree": 3, "disagree": 0}, "on_each_pair's_order": {"agree": 0, "disagree": 1, "too_close_to_tell": 2}}, "all methods": {"on_each_member's_sign": {"agree": 3, "disagree": 0}, "on_each_pair's_order": {"agree": 0, "disagree": 3}}, "HSE06-D3(BJ) against r²SCAN+rVV10": {"on_each_member's_sign": {"agree": 3, "disagree": 0}, "on_each_pair's_order": {"agree": 0, "disagree": 1, "too_close_to_tell": 2}, "mean_difference": 0.02, "mean_absolute_difference_as_percent_of_the_mean_size": 7.7, "mean_absolute_difference_in_changes_between_members_as_percent_of_their_mean_size": 127.3}, "rev-vdW-DF2 against r²SCAN+rVV10": {"on_each_member's_sign": {"agree": 3, "disagree": 0}, "on_each_pair's_order": {"agree": 1, "disagree": 1, "too_close_to_tell": 1}, "mean_difference": -0.03, "mean_absolute_difference_as_percent_of_the_mean_size": 9.3, "mean_absolute_difference_in_changes_between_members_as_percent_of_their_mean_size": 100.0}, "RPBE against r²SCAN+rVV10": {"on_each_member's_sign": {"agree": 3, "disagree": 0}, "on_each_pair's_order": {"agree": 0, "disagree": 2, "too_close_to_tell": 1}, "mean_difference": -0.0167, "mean_absolute_difference_as_percent_of_the_mean_size": 12.6, "mean_absolute_difference_in_changes_between_members_as_percent_of_their_mean_size": 200.0}, "ωB97M-V on a cluster against r²SCAN+rVV10": {"on_each_member's_sign": {"agree": 2, "disagree": 0}, "on_each_pair's_order": {"agree": 1, "disagree": 0}, "mean_difference": 0.17, "mean_absolute_difference_as_percent_of_the_mean_size": 26.8, "mean_absolute_difference_in_changes_between_members_as_percent_of_their_mean_size": 57.1}}}, {"quantity": "the largest rise on the whole way from the reactants to the products, any desorption included, in eV", "methods_and_checks": [{"for": ["Si(100)-(2×1), with one H on each dimer atom"], "about": "Plane-wave PAW DFT on slabs in VASP 6.6.1, with no zero-point terms. A learned potential proposed the structures, r²SCAN+rVV10 converged them, and any other method is a single point on those. This sort of step hasn't been checked against measurements. Where 17 of our saddles' energies from the gas were set against experiments, mostly for small molecules on silicon and metals, r²SCAN+rVV10 was off by 0.38 eV on average (70% of their mean size), and too low in 16. On the same structures the error was 0.30 eV (55%) in rev-vdW-DF2, 0.28 eV (51%) in RPBE. These checks, and any counts of repeated searches, are from calculations in our DFT code, another code. On our DFT code's structures for 81 cases, VASP's barriers and energies differed from that code's by a mean 0.016 eV in r²SCAN+rVV10 (1.4% of their mean size), by 0.009 eV or less in HSE06-D3(BJ) and RPBE (under 1%), and by 0.031 eV in rev-vdW-DF2 (3%). In the 38 quickest of 64 cases that were repeated whole, r²SCAN+rVV10's values differed by a median 0.013 eV (1%). But three of those searches ended with another path or site, and had values up to fourfold, or 1.5 eV, apart. RPBE has no dispersion term, so can put a state that dispersion binds, as it does a large adsorbed molecule, far too high. The methods' agreement is therefore also counted without it. A value “on a cluster” is a hybrid's on the slab, corrected to the named method on a cluster that is cut from it, and so isn't independent of that hybrid's."}, {"for": ["amorphous InGaZnO₄ with 6.9 OH per nm²", "hydroxylated α-Al₂O₃(0001), with 15.3 bridging OH per nm²"], "about": "Plane-wave PAW DFT on slabs in VASP 6.6.1, with no zero-point terms. A learned potential proposed the structures, r²SCAN+rVV10 converged them, and any other method is a single point on those. This sort of step missed our check against measurements. Against 4 measured apparent activation energies, of silanes with silica's OH and of water with Al–CH₃, with zero-point terms added, r²SCAN+rVV10 was off by 0.27 eV on average (31% of their mean size), and too low in 2. On the same structures the error was 0.26 eV (30%) in HSE06-D3(BJ), 0.28 eV (33%) in rev-vdW-DF2, 0.48 eV (56%) in RPBE. Of 5 differences over 0.3 eV between those cases, r²SCAN+rVV10 had the right sign in 3, and was off by 0.45 eV (55%) on average. One reference was measured in supercritical CO₂, and one is our slope through two measured rates. No barrier of a metal precursor, or on a nitride, was checked. As a rough test of energies, one molecule's ligand exchanges in r²SCAN+rVV10 released this share of a whole cycle's measured heat, which includes the film's condensation: 72% for Al₂O₃. These checks, and any counts of repeated searches, are from calculations in our DFT code, another code. On our DFT code's structures for 81 cases, VASP's barriers and energies differed from that code's by a mean 0.016 eV in r²SCAN+rVV10 (1.4% of their mean size), by 0.009 eV or less in HSE06-D3(BJ) and RPBE (under 1%), and by 0.031 eV in rev-vdW-DF2 (3%). In the 38 quickest of 64 cases that were repeated whole, r²SCAN+rVV10's values differed by a median 0.013 eV (1%). But three of those searches ended with another path or site, and had values up to fourfold, or 1.5 eV, apart. RPBE has no dispersion term, so can put a state that dispersion binds, as it does a large adsorbed molecule, far too high. The methods' agreement is therefore also counted without it."}, {"for": ["α-cristobalite SiO₂(101) with 4.9 single silanols per nm²", "β-Si₃N₄(0001) with 6.0 NH₂ and 6.0 NH per nm²"], "about": "Plane-wave PAW DFT on slabs in VASP 6.6.1, with no zero-point terms. A learned potential proposed the structures, r²SCAN+rVV10 converged them, and any other method is a single point on those. This sort of step missed our check against measurements. Against 4 measured apparent activation energies, of silanes with silica's OH and of water with Al–CH₃, with zero-point terms added, r²SCAN+rVV10 was off by 0.27 eV on average (31% of their mean size), and too low in 2. On the same structures the error was 0.26 eV (30%) in HSE06-D3(BJ), 0.28 eV (33%) in rev-vdW-DF2, 0.48 eV (56%) in RPBE. Of 5 differences over 0.3 eV between those cases, r²SCAN+rVV10 had the right sign in 3, and was off by 0.45 eV (55%) on average. One reference was measured in supercritical CO₂, and one is our slope through two measured rates. No barrier of a metal precursor, or on a nitride, was checked. As a rough test of energies, one molecule's ligand exchanges in r²SCAN+rVV10 released this share of a whole cycle's measured heat, which includes the film's condensation: 72% for Al₂O₃. These checks, and any counts of repeated searches, are from calculations in our DFT code, another code. On our DFT code's structures for 81 cases, VASP's barriers and energies differed from that code's by a mean 0.016 eV in r²SCAN+rVV10 (1.4% of their mean size), by 0.009 eV or less in HSE06-D3(BJ) and RPBE (under 1%), and by 0.031 eV in rev-vdW-DF2 (3%). In the 38 quickest of 64 cases that were repeated whole, r²SCAN+rVV10's values differed by a median 0.013 eV (1%). But three of those searches ended with another path or site, and had values up to fourfold, or 1.5 eV, apart. RPBE has no dispersion term, so can put a state that dispersion binds, as it does a large adsorbed molecule, far too high. The methods' agreement is therefore also counted without it. A value “on a cluster” is a hybrid's on the slab, corrected to the named method on a cluster that is cut from it, and so isn't independent of that hybrid's."}], "members": [{"member": "Si(100)-(2×1), with one H on each dimer atom", "r²SCAN+rVV10": 0.97, "HSE06-D3(BJ)": 0.94, "rev-vdW-DF2": 0.87, "RPBE": 1.03, "ωB97M-V on a cluster": 0.99}, {"member": "amorphous InGaZnO₄ with 6.9 OH per nm²", "note": "No path was found."}, {"member": "hydroxylated α-Al₂O₃(0001), with 15.3 bridging OH per nm²", "note": "Other bonds changed too, so its value isn't this step's."}, {"member": "α-cristobalite SiO₂(101) with 4.9 single silanols per nm²", "note": "No saddle was found. Its own record lists a doubt.", "r²SCAN+rVV10": 0.0}, {"member": "β-Si₃N₄(0001) with 6.0 NH₂ and 6.0 NH per nm²", "r²SCAN+rVV10": 1.25, "HSE06-D3(BJ)": 1.13, "rev-vdW-DF2": 1.05, "RPBE": 1.1, "ωB97M-V on a cluster": 1.2}], "agreement": {"margin": 0.03, "all methods but RPBE and ωB97M-V on a cluster": {"on_each_member's_sign": {"agree": 2, "disagree": 0}, "on_each_pair's_order": {"agree": 1, "disagree": 0}}, "all methods": {"on_each_member's_sign": {"agree": 2, "disagree": 0}, "on_each_pair's_order": {"agree": 1, "disagree": 0}}, "HSE06-D3(BJ) against r²SCAN+rVV10": {"on_each_member's_sign": {"agree": 2, "disagree": 0}, "on_each_pair's_order": {"agree": 1, "disagree": 0}, "mean_difference": -0.075, "mean_absolute_difference_as_percent_of_the_mean_size": 6.8, "mean_absolute_difference_in_changes_between_members_as_percent_of_their_mean_size": 32.1}, "rev-vdW-DF2 against r²SCAN+rVV10": {"on_each_member's_sign": {"agree": 2, "disagree": 0}, "on_each_pair's_order": {"agree": 1, "disagree": 0}, "mean_difference": -0.15, "mean_absolute_difference_as_percent_of_the_mean_size": 13.5, "mean_absolute_difference_in_changes_between_members_as_percent_of_their_mean_size": 35.7}, "RPBE against r²SCAN+rVV10": {"on_each_member's_sign": {"agree": 2, "disagree": 0}, "on_each_pair's_order": {"agree": 1, "disagree": 0}, "mean_difference": -0.045, "mean_absolute_difference_as_percent_of_the_mean_size": 9.5, "mean_absolute_difference_in_changes_between_members_as_percent_of_their_mean_size": 75.0}, "ωB97M-V on a cluster against r²SCAN+rVV10": {"on_each_member's_sign": {"agree": 2, "disagree": 0}, "on_each_pair's_order": {"agree": 1, "disagree": 0}, "mean_difference": -0.015, "mean_absolute_difference_as_percent_of_the_mean_size": 3.2, "mean_absolute_difference_in_changes_between_members_as_percent_of_their_mean_size": 25.0}}}, {"quantity": "the saddle's energy from the gas, in eV", "methods_and_checks": [{"for": ["Si(100)-(2×1), with one H on each dimer atom"], "about": "Plane-wave PAW DFT on slabs in VASP 6.6.1, with no zero-point terms. A learned potential proposed the structures, r²SCAN+rVV10 converged them, and any other method is a single point on those. This sort of step hasn't been checked against measurements. Where 17 of our saddles' energies from the gas were set against experiments, mostly for small molecules on silicon and metals, r²SCAN+rVV10 was off by 0.38 eV on average (70% of their mean size), and too low in 16. On the same structures the error was 0.30 eV (55%) in rev-vdW-DF2, 0.28 eV (51%) in RPBE. These checks, and any counts of repeated searches, are from calculations in our DFT code, another code. On our DFT code's structures for 81 cases, VASP's barriers and energies differed from that code's by a mean 0.016 eV in r²SCAN+rVV10 (1.4% of their mean size), by 0.009 eV or less in HSE06-D3(BJ) and RPBE (under 1%), and by 0.031 eV in rev-vdW-DF2 (3%). In the 38 quickest of 64 cases that were repeated whole, r²SCAN+rVV10's values differed by a median 0.013 eV (1%). But three of those searches ended with another path or site, and had values up to fourfold, or 1.5 eV, apart. RPBE has no dispersion term, so can put a state that dispersion binds, as it does a large adsorbed molecule, far too high. The methods' agreement is therefore also counted without it. A value “on a cluster” is a hybrid's on the slab, corrected to the named method on a cluster that is cut from it, and so isn't independent of that hybrid's."}, {"for": ["amorphous InGaZnO₄ with 6.9 OH per nm²", "hydroxylated α-Al₂O₃(0001), with 15.3 bridging OH per nm²"], "about": "Plane-wave PAW DFT on slabs in VASP 6.6.1, with no zero-point terms. A learned potential proposed the structures, r²SCAN+rVV10 converged them, and any other method is a single point on those. This sort of step missed our check against measurements. Against 4 measured apparent activation energies, of silanes with silica's OH and of water with Al–CH₃, with zero-point terms added, r²SCAN+rVV10 was off by 0.27 eV on average (31% of their mean size), and too low in 2. On the same structures the error was 0.26 eV (30%) in HSE06-D3(BJ), 0.28 eV (33%) in rev-vdW-DF2, 0.48 eV (56%) in RPBE. Of 5 differences over 0.3 eV between those cases, r²SCAN+rVV10 had the right sign in 3, and was off by 0.45 eV (55%) on average. One reference was measured in supercritical CO₂, and one is our slope through two measured rates. No barrier of a metal precursor, or on a nitride, was checked. As a rough test of energies, one molecule's ligand exchanges in r²SCAN+rVV10 released this share of a whole cycle's measured heat, which includes the film's condensation: 72% for Al₂O₃. These checks, and any counts of repeated searches, are from calculations in our DFT code, another code. On our DFT code's structures for 81 cases, VASP's barriers and energies differed from that code's by a mean 0.016 eV in r²SCAN+rVV10 (1.4% of their mean size), by 0.009 eV or less in HSE06-D3(BJ) and RPBE (under 1%), and by 0.031 eV in rev-vdW-DF2 (3%). In the 38 quickest of 64 cases that were repeated whole, r²SCAN+rVV10's values differed by a median 0.013 eV (1%). But three of those searches ended with another path or site, and had values up to fourfold, or 1.5 eV, apart. RPBE has no dispersion term, so can put a state that dispersion binds, as it does a large adsorbed molecule, far too high. The methods' agreement is therefore also counted without it."}, {"for": ["α-cristobalite SiO₂(101) with 4.9 single silanols per nm²", "β-Si₃N₄(0001) with 6.0 NH₂ and 6.0 NH per nm²"], "about": "Plane-wave PAW DFT on slabs in VASP 6.6.1, with no zero-point terms. A learned potential proposed the structures, r²SCAN+rVV10 converged them, and any other method is a single point on those. This sort of step missed our check against measurements. Against 4 measured apparent activation energies, of silanes with silica's OH and of water with Al–CH₃, with zero-point terms added, r²SCAN+rVV10 was off by 0.27 eV on average (31% of their mean size), and too low in 2. On the same structures the error was 0.26 eV (30%) in HSE06-D3(BJ), 0.28 eV (33%) in rev-vdW-DF2, 0.48 eV (56%) in RPBE. Of 5 differences over 0.3 eV between those cases, r²SCAN+rVV10 had the right sign in 3, and was off by 0.45 eV (55%) on average. One reference was measured in supercritical CO₂, and one is our slope through two measured rates. No barrier of a metal precursor, or on a nitride, was checked. As a rough test of energies, one molecule's ligand exchanges in r²SCAN+rVV10 released this share of a whole cycle's measured heat, which includes the film's condensation: 72% for Al₂O₃. These checks, and any counts of repeated searches, are from calculations in our DFT code, another code. On our DFT code's structures for 81 cases, VASP's barriers and energies differed from that code's by a mean 0.016 eV in r²SCAN+rVV10 (1.4% of their mean size), by 0.009 eV or less in HSE06-D3(BJ) and RPBE (under 1%), and by 0.031 eV in rev-vdW-DF2 (3%). In the 38 quickest of 64 cases that were repeated whole, r²SCAN+rVV10's values differed by a median 0.013 eV (1%). But three of those searches ended with another path or site, and had values up to fourfold, or 1.5 eV, apart. RPBE has no dispersion term, so can put a state that dispersion binds, as it does a large adsorbed molecule, far too high. The methods' agreement is therefore also counted without it. A value “on a cluster” is a hybrid's on the slab, corrected to the named method on a cluster that is cut from it, and so isn't independent of that hybrid's."}], "members": [{"member": "Si(100)-(2×1), with one H on each dimer atom", "r²SCAN+rVV10": -0.02, "HSE06-D3(BJ)": -0.14, "rev-vdW-DF2": -0.08, "RPBE": 1.03, "ωB97M-V on a cluster": 0.12}, {"member": "amorphous InGaZnO₄ with 6.9 OH per nm²", "note": "No path was found."}, {"member": "hydroxylated α-Al₂O₃(0001), with 15.3 bridging OH per nm²", "note": "Its own record lists a doubt.", "r²SCAN+rVV10": -1.16, "HSE06-D3(BJ)": -1.12, "rev-vdW-DF2": -0.95, "RPBE": 1.19}, {"member": "α-cristobalite SiO₂(101) with 4.9 single silanols per nm²", "note": "A path with no barrier was found."}, {"member": "β-Si₃N₄(0001) with 6.0 NH₂ and 6.0 NH per nm²", "r²SCAN+rVV10": -0.63, "HSE06-D3(BJ)": -0.62, "rev-vdW-DF2": -0.45, "RPBE": 1.1, "ωB97M-V on a cluster": -0.48}], "agreement": {"margin": 0.03, "all methods but RPBE and ωB97M-V on a cluster": {"on_each_member's_sign": {"agree": 2, "disagree": 0, "too_close_to_tell": 1}, "on_each_pair's_order": {"agree": 3, "disagree": 0}}, "all methods": {"on_each_member's_sign": {"agree": 0, "disagree": 3}, "on_each_pair's_order": {"agree": 0, "disagree": 3}}, "HSE06-D3(BJ) against r²SCAN+rVV10": {"on_each_member's_sign": {"agree": 2, "disagree": 0, "too_close_to_tell": 1}, "on_each_pair's_order": {"agree": 3, "disagree": 0}, "mean_difference": -0.0233, "mean_absolute_difference_as_percent_of_the_mean_size": 9.4, "mean_absolute_difference_in_changes_between_members_as_percent_of_their_mean_size": 14.0}, "rev-vdW-DF2 against r²SCAN+rVV10": {"on_each_member's_sign": {"agree": 2, "disagree": 0, "too_close_to_tell": 1}, "on_each_pair's_order": {"agree": 3, "disagree": 0}, "mean_difference": 0.11, "mean_absolute_difference_as_percent_of_the_mean_size": 24.9, "mean_absolute_difference_in_changes_between_members_as_percent_of_their_mean_size": 23.7}, "RPBE against r²SCAN+rVV10": {"on_each_member's_sign": {"agree": 0, "disagree": 2, "too_close_to_tell": 1}, "on_each_pair's_order": {"agree": 0, "disagree": 3}, "mean_difference": 1.71, "mean_absolute_difference_as_percent_of_the_mean_size": 283.4, "mean_absolute_difference_in_changes_between_members_as_percent_of_their_mean_size": 114.0}, "ωB97M-V on a cluster against r²SCAN+rVV10": {"on_each_member's_sign": {"agree": 1, "disagree": 0, "too_close_to_tell": 1}, "on_each_pair's_order": {"agree": 1, "disagree": 0}, "mean_difference": 0.145, "mean_absolute_difference_as_percent_of_the_mean_size": 44.6, "mean_absolute_difference_in_changes_between_members_as_percent_of_their_mean_size": 1.6}}}, {"quantity": "the adsorption energy, in eV", "methods_and_checks": [{"for": ["Si(100)-(2×1), with one H on each dimer atom"], "about": "Plane-wave PAW DFT on slabs in VASP 6.6.1, with no zero-point terms. A learned potential proposed the structures, r²SCAN+rVV10 converged them, and any other method is a single point on those. This sort of step hasn't been checked against measurements. Where 17 of our saddles' energies from the gas were set against experiments, mostly for small molecules on silicon and metals, r²SCAN+rVV10 was off by 0.38 eV on average (70% of their mean size), and too low in 16. On the same structures the error was 0.30 eV (55%) in rev-vdW-DF2, 0.28 eV (51%) in RPBE. These checks, and any counts of repeated searches, are from calculations in our DFT code, another code. On our DFT code's structures for 81 cases, VASP's barriers and energies differed from that code's by a mean 0.016 eV in r²SCAN+rVV10 (1.4% of their mean size), by 0.009 eV or less in HSE06-D3(BJ) and RPBE (under 1%), and by 0.031 eV in rev-vdW-DF2 (3%). In the 38 quickest of 64 cases that were repeated whole, r²SCAN+rVV10's values differed by a median 0.013 eV (1%). But three of those searches ended with another path or site, and had values up to fourfold, or 1.5 eV, apart. RPBE has no dispersion term, so can put a state that dispersion binds, as it does a large adsorbed molecule, far too high. The methods' agreement is therefore also counted without it. A value “on a cluster” is a hybrid's on the slab, corrected to the named method on a cluster that is cut from it, and so isn't independent of that hybrid's."}, {"for": ["amorphous InGaZnO₄ with 6.9 OH per nm²", "hydroxylated α-Al₂O₃(0001), with 15.3 bridging OH per nm²"], "about": "Plane-wave PAW DFT on slabs in VASP 6.6.1, with no zero-point terms. A learned potential proposed the structures, r²SCAN+rVV10 converged them, and any other method is a single point on those. This sort of step missed our check against measurements. Against 4 measured apparent activation energies, of silanes with silica's OH and of water with Al–CH₃, with zero-point terms added, r²SCAN+rVV10 was off by 0.27 eV on average (31% of their mean size), and too low in 2. On the same structures the error was 0.26 eV (30%) in HSE06-D3(BJ), 0.28 eV (33%) in rev-vdW-DF2, 0.48 eV (56%) in RPBE. Of 5 differences over 0.3 eV between those cases, r²SCAN+rVV10 had the right sign in 3, and was off by 0.45 eV (55%) on average. One reference was measured in supercritical CO₂, and one is our slope through two measured rates. No barrier of a metal precursor, or on a nitride, was checked. As a rough test of energies, one molecule's ligand exchanges in r²SCAN+rVV10 released this share of a whole cycle's measured heat, which includes the film's condensation: 72% for Al₂O₃. These checks, and any counts of repeated searches, are from calculations in our DFT code, another code. On our DFT code's structures for 81 cases, VASP's barriers and energies differed from that code's by a mean 0.016 eV in r²SCAN+rVV10 (1.4% of their mean size), by 0.009 eV or less in HSE06-D3(BJ) and RPBE (under 1%), and by 0.031 eV in rev-vdW-DF2 (3%). In the 38 quickest of 64 cases that were repeated whole, r²SCAN+rVV10's values differed by a median 0.013 eV (1%). But three of those searches ended with another path or site, and had values up to fourfold, or 1.5 eV, apart. RPBE has no dispersion term, so can put a state that dispersion binds, as it does a large adsorbed molecule, far too high. The methods' agreement is therefore also counted without it."}, {"for": ["α-cristobalite SiO₂(101) with 4.9 single silanols per nm²", "β-Si₃N₄(0001) with 6.0 NH₂ and 6.0 NH per nm²"], "about": "Plane-wave PAW DFT on slabs in VASP 6.6.1, with no zero-point terms. A learned potential proposed the structures, r²SCAN+rVV10 converged them, and any other method is a single point on those. This sort of step missed our check against measurements. Against 4 measured apparent activation energies, of silanes with silica's OH and of water with Al–CH₃, with zero-point terms added, r²SCAN+rVV10 was off by 0.27 eV on average (31% of their mean size), and too low in 2. On the same structures the error was 0.26 eV (30%) in HSE06-D3(BJ), 0.28 eV (33%) in rev-vdW-DF2, 0.48 eV (56%) in RPBE. Of 5 differences over 0.3 eV between those cases, r²SCAN+rVV10 had the right sign in 3, and was off by 0.45 eV (55%) on average. One reference was measured in supercritical CO₂, and one is our slope through two measured rates. No barrier of a metal precursor, or on a nitride, was checked. As a rough test of energies, one molecule's ligand exchanges in r²SCAN+rVV10 released this share of a whole cycle's measured heat, which includes the film's condensation: 72% for Al₂O₃. These checks, and any counts of repeated searches, are from calculations in our DFT code, another code. On our DFT code's structures for 81 cases, VASP's barriers and energies differed from that code's by a mean 0.016 eV in r²SCAN+rVV10 (1.4% of their mean size), by 0.009 eV or less in HSE06-D3(BJ) and RPBE (under 1%), and by 0.031 eV in rev-vdW-DF2 (3%). In the 38 quickest of 64 cases that were repeated whole, r²SCAN+rVV10's values differed by a median 0.013 eV (1%). But three of those searches ended with another path or site, and had values up to fourfold, or 1.5 eV, apart. RPBE has no dispersion term, so can put a state that dispersion binds, as it does a large adsorbed molecule, far too high. The methods' agreement is therefore also counted without it. A value “on a cluster” is a hybrid's on the slab, corrected to the named method on a cluster that is cut from it, and so isn't independent of that hybrid's."}], "members": [{"member": "Si(100)-(2×1), with one H on each dimer atom", "r²SCAN+rVV10": -0.68, "HSE06-D3(BJ)": -0.77, "rev-vdW-DF2": -0.68, "RPBE": 0.51, "ωB97M-V on a cluster": -0.73}, {"member": "amorphous InGaZnO₄ with 6.9 OH per nm²", "note": "Its own record lists a doubt. In its adsorbed state a bond of the surface's own has already changed. It lies at whichever site of one amorphous patch its own search chose, so a difference from another member can be that of their sites.", "r²SCAN+rVV10": -2.98, "HSE06-D3(BJ)": -2.79, "rev-vdW-DF2": -2.63, "RPBE": -0.91}, {"member": "hydroxylated α-Al₂O₃(0001), with 15.3 bridging OH per nm²", "note": "Its own record lists a doubt.", "r²SCAN+rVV10": -1.72, "HSE06-D3(BJ)": -1.78, "rev-vdW-DF2": -1.55, "RPBE": 0.55}, {"member": "α-cristobalite SiO₂(101) with 4.9 single silanols per nm²", "note": "Its own record lists a doubt.", "r²SCAN+rVV10": -1.45, "HSE06-D3(BJ)": -1.4, "rev-vdW-DF2": -1.3, "RPBE": -0.04, "ωB97M-V on a cluster": -1.38}, {"member": "β-Si₃N₄(0001) with 6.0 NH₂ and 6.0 NH per nm²", "r²SCAN+rVV10": -1.23, "HSE06-D3(BJ)": -1.22, "rev-vdW-DF2": -0.99, "RPBE": 0.49, "ωB97M-V on a cluster": -1.24}], "agreement": {"margin": 0.03, "all methods but RPBE and ωB97M-V on a cluster": {"on_each_member's_sign": {"agree": 5, "disagree": 0}, "on_each_pair's_order": {"agree": 10, "disagree": 0}}, "all methods": {"on_each_member's_sign": {"agree": 2, "disagree": 3}, "on_each_pair's_order": {"agree": 6, "disagree": 3, "too_close_to_tell": 1}}, "HSE06-D3(BJ) against r²SCAN+rVV10": {"on_each_member's_sign": {"agree": 5, "disagree": 0}, "on_each_pair's_order": {"agree": 10, "disagree": 0}, "mean_difference": 0.02, "mean_absolute_difference_as_percent_of_the_mean_size": 5.0, "mean_absolute_difference_in_changes_between_members_as_percent_of_their_mean_size": 13.2}, "rev-vdW-DF2 against r²SCAN+rVV10": {"on_each_member's_sign": {"agree": 5, "disagree": 0}, "on_each_pair's_order": {"agree": 10, "disagree": 0}, "mean_difference": 0.182, "mean_absolute_difference_as_percent_of_the_mean_size": 11.3, "mean_absolute_difference_in_changes_between_members_as_percent_of_their_mean_size": 15.5}, "RPBE against r²SCAN+rVV10": {"on_each_member's_sign": {"agree": 2, "disagree": 3}, "on_each_pair's_order": {"agree": 6, "disagree": 3, "too_close_to_tell": 1}, "mean_difference": 1.73, "mean_absolute_difference_as_percent_of_the_mean_size": 107.4, "mean_absolute_difference_in_changes_between_members_as_percent_of_their_mean_size": 55.4}, "ωB97M-V on a cluster against r²SCAN+rVV10": {"on_each_member's_sign": {"agree": 3, "disagree": 0}, "on_each_pair's_order": {"agree": 3, "disagree": 0}, "mean_difference": 0.00333, "mean_absolute_difference_as_percent_of_the_mean_size": 3.9, "mean_absolute_difference_in_changes_between_members_as_percent_of_their_mean_size": 15.6}}}, {"quantity": "the reaction energy, in eV", "methods_and_checks": [{"for": ["Si(100)-(2×1), with one H on each dimer atom"], "about": "Plane-wave PAW DFT on slabs in VASP 6.6.1, with no zero-point terms. A learned potential proposed the structures, r²SCAN+rVV10 converged them, and any other method is a single point on those. This sort of step hasn't been checked against measurements. Where 17 of our saddles' energies from the gas were set against experiments, mostly for small molecules on silicon and metals, r²SCAN+rVV10 was off by 0.38 eV on average (70% of their mean size), and too low in 16. On the same structures the error was 0.30 eV (55%) in rev-vdW-DF2, 0.28 eV (51%) in RPBE. These checks, and any counts of repeated searches, are from calculations in our DFT code, another code. On our DFT code's structures for 81 cases, VASP's barriers and energies differed from that code's by a mean 0.016 eV in r²SCAN+rVV10 (1.4% of their mean size), by 0.009 eV or less in HSE06-D3(BJ) and RPBE (under 1%), and by 0.031 eV in rev-vdW-DF2 (3%). In the 38 quickest of 64 cases that were repeated whole, r²SCAN+rVV10's values differed by a median 0.013 eV (1%). But three of those searches ended with another path or site, and had values up to fourfold, or 1.5 eV, apart. RPBE has no dispersion term, so can put a state that dispersion binds, as it does a large adsorbed molecule, far too high. The methods' agreement is therefore also counted without it. A value “on a cluster” is a hybrid's on the slab, corrected to the named method on a cluster that is cut from it, and so isn't independent of that hybrid's."}, {"for": ["amorphous InGaZnO₄ with 6.9 OH per nm²", "hydroxylated α-Al₂O₃(0001), with 15.3 bridging OH per nm²"], "about": "Plane-wave PAW DFT on slabs in VASP 6.6.1, with no zero-point terms. A learned potential proposed the structures, r²SCAN+rVV10 converged them, and any other method is a single point on those. This sort of step missed our check against measurements. Against 4 measured apparent activation energies, of silanes with silica's OH and of water with Al–CH₃, with zero-point terms added, r²SCAN+rVV10 was off by 0.27 eV on average (31% of their mean size), and too low in 2. On the same structures the error was 0.26 eV (30%) in HSE06-D3(BJ), 0.28 eV (33%) in rev-vdW-DF2, 0.48 eV (56%) in RPBE. Of 5 differences over 0.3 eV between those cases, r²SCAN+rVV10 had the right sign in 3, and was off by 0.45 eV (55%) on average. One reference was measured in supercritical CO₂, and one is our slope through two measured rates. No barrier of a metal precursor, or on a nitride, was checked. As a rough test of energies, one molecule's ligand exchanges in r²SCAN+rVV10 released this share of a whole cycle's measured heat, which includes the film's condensation: 72% for Al₂O₃. These checks, and any counts of repeated searches, are from calculations in our DFT code, another code. On our DFT code's structures for 81 cases, VASP's barriers and energies differed from that code's by a mean 0.016 eV in r²SCAN+rVV10 (1.4% of their mean size), by 0.009 eV or less in HSE06-D3(BJ) and RPBE (under 1%), and by 0.031 eV in rev-vdW-DF2 (3%). In the 38 quickest of 64 cases that were repeated whole, r²SCAN+rVV10's values differed by a median 0.013 eV (1%). But three of those searches ended with another path or site, and had values up to fourfold, or 1.5 eV, apart. RPBE has no dispersion term, so can put a state that dispersion binds, as it does a large adsorbed molecule, far too high. The methods' agreement is therefore also counted without it."}, {"for": ["α-cristobalite SiO₂(101) with 4.9 single silanols per nm²", "β-Si₃N₄(0001) with 6.0 NH₂ and 6.0 NH per nm²"], "about": "Plane-wave PAW DFT on slabs in VASP 6.6.1, with no zero-point terms. A learned potential proposed the structures, r²SCAN+rVV10 converged them, and any other method is a single point on those. This sort of step missed our check against measurements. Against 4 measured apparent activation energies, of silanes with silica's OH and of water with Al–CH₃, with zero-point terms added, r²SCAN+rVV10 was off by 0.27 eV on average (31% of their mean size), and too low in 2. On the same structures the error was 0.26 eV (30%) in HSE06-D3(BJ), 0.28 eV (33%) in rev-vdW-DF2, 0.48 eV (56%) in RPBE. Of 5 differences over 0.3 eV between those cases, r²SCAN+rVV10 had the right sign in 3, and was off by 0.45 eV (55%) on average. One reference was measured in supercritical CO₂, and one is our slope through two measured rates. No barrier of a metal precursor, or on a nitride, was checked. As a rough test of energies, one molecule's ligand exchanges in r²SCAN+rVV10 released this share of a whole cycle's measured heat, which includes the film's condensation: 72% for Al₂O₃. These checks, and any counts of repeated searches, are from calculations in our DFT code, another code. On our DFT code's structures for 81 cases, VASP's barriers and energies differed from that code's by a mean 0.016 eV in r²SCAN+rVV10 (1.4% of their mean size), by 0.009 eV or less in HSE06-D3(BJ) and RPBE (under 1%), and by 0.031 eV in rev-vdW-DF2 (3%). In the 38 quickest of 64 cases that were repeated whole, r²SCAN+rVV10's values differed by a median 0.013 eV (1%). But three of those searches ended with another path or site, and had values up to fourfold, or 1.5 eV, apart. RPBE has no dispersion term, so can put a state that dispersion binds, as it does a large adsorbed molecule, far too high. The methods' agreement is therefore also counted without it. A value “on a cluster” is a hybrid's on the slab, corrected to the named method on a cluster that is cut from it, and so isn't independent of that hybrid's."}], "members": [{"member": "Si(100)-(2×1), with one H on each dimer atom", "r²SCAN+rVV10": -0.74, "HSE06-D3(BJ)": -0.9, "rev-vdW-DF2": -0.75, "RPBE": -0.2, "ωB97M-V on a cluster": -0.74}, {"member": "amorphous InGaZnO₄ with 6.9 OH per nm²", "note": "Its own record lists a doubt. It lies at whichever site of one amorphous patch its own search chose, so a difference from another member can be that of their sites.", "r²SCAN+rVV10": -2.31, "HSE06-D3(BJ)": -2.14, "rev-vdW-DF2": -1.96, "RPBE": -0.54}, {"member": "hydroxylated α-Al₂O₃(0001), with 15.3 bridging OH per nm²", "note": "Its own record lists a doubt.", "r²SCAN+rVV10": -1.41, "HSE06-D3(BJ)": -1.54, "rev-vdW-DF2": -1.29, "RPBE": -0.33}, {"member": "α-cristobalite SiO₂(101) with 4.9 single silanols per nm²", "note": "Its own record lists a doubt.", "r²SCAN+rVV10": -1.65, "HSE06-D3(BJ)": -1.58, "rev-vdW-DF2": -1.46, "RPBE": -0.65}, {"member": "β-Si₃N₄(0001) with 6.0 NH₂ and 6.0 NH per nm²", "note": "In RPBE another of its products lies lower.", "r²SCAN+rVV10": -0.84, "HSE06-D3(BJ)": -0.89, "rev-vdW-DF2": -0.66, "RPBE": 0.28}], "agreement": {"margin": 0.03, "all methods but RPBE and ωB97M-V on a cluster": {"on_each_member's_sign": {"agree": 5, "disagree": 0}, "on_each_pair's_order": {"agree": 9, "disagree": 1}}, "all methods": {"on_each_member's_sign": {"agree": 4, "disagree": 1}, "on_each_pair's_order": {"agree": 8, "disagree": 2}}, "HSE06-D3(BJ) against r²SCAN+rVV10": {"on_each_member's_sign": {"agree": 5, "disagree": 0}, "on_each_pair's_order": {"agree": 9, "disagree": 0, "too_close_to_tell": 1}, "mean_difference": -0.02, "mean_absolute_difference_as_percent_of_the_mean_size": 8.3, "mean_absolute_difference_in_changes_between_members_as_percent_of_their_mean_size": 21.8}, "rev-vdW-DF2 against r²SCAN+rVV10": {"on_each_member's_sign": {"agree": 5, "disagree": 0}, "on_each_pair's_order": {"agree": 9, "disagree": 1}, "mean_difference": 0.166, "mean_absolute_difference_as_percent_of_the_mean_size": 12.2, "mean_absolute_difference_in_changes_between_members_as_percent_of_their_mean_size": 20.0}, "RPBE against r²SCAN+rVV10": {"on_each_member's_sign": {"agree": 4, "disagree": 1}, "on_each_pair's_order": {"agree": 8, "disagree": 2}, "mean_difference": 1.1, "mean_absolute_difference_as_percent_of_the_mean_size": 79.3, "mean_absolute_difference_in_changes_between_members_as_percent_of_their_mean_size": 65.3}}}]}